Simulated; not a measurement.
{"formula": "MnPdAu2", "space_group": "I-4m2", "property": "magnetic ground state among collinear orders", "method": {"name": "r²SCAN", "program": "dft", "known_error": "On metals of V to Ni other than oxides and halides in our tests, it told rightly whether a magnet has a net moment or is an antiferromagnet in 82 of 96, made strong magnets' net moments 14% too large on average, and gave moments to 13 of 22 that have no magnetic order. Its competing phases and elements may have used any of our builds. Put on one zero, their energies agreed within 0.13 meV per atom in nine of ten, but about one magnetic run in fifty ended in another state."}, "notes": ["The moments are spins alone, and a site's is that within a sphere whose radius is about 0.4 of its atom's shortest bond.", "A label such as Au1 counts that element's sites, in the structure's order.", "The values with spin–orbit coupling rest on a further run, with no atom moved and the spins started along c. All the others leave it out.", "Moments that are too large can reverse the polarisation's sign, as they do in iron.", "In our tests r²SCAN made most magnetic metals' net moments too large, a few by over half. A weak moment can be several times too large, and even a large one may not be real."], "caution": "Some of these results are doubtful; see the notes after them.", "structure": {"cell": {"a": 4.01, "c": 8.043}, "sites": [["Mn", "2a", 0, 0, 0], ["Pd", "2c", 0, 0.5, 0.25], ["Au", "2b", 0, 0, 0.5], ["Au", "2d", 0, 0.5, 0.75]], "relaxed_in": "r²SCAN", "starting_structure": "a calculated one from the Open Quantum Materials Database"}, "values": {"magnetic_order": "ferromagnetic", "kind_of_order_is_decided_in_this_method": false, "net_moment_μB_per_formula_unit": 4.53, "magnetisation_T": 0.82, "site_moments_μB": {"Mn": 4.28, "Pd": 0.13, "Au1": 0.04, "Au2": 0.05}, "spin_polarisation_at_fermi_level_percent": -7, "with_spin_orbit": {"sizes_of_spin_moments_μB": {"Mn": 4.27}, "net_spin_moment_μB_per_formula_unit": 4.5}, "without_it_on_the_same_k_points": {"sizes_of_spin_moments_μB": {"Mn": 4.28}, "net_spin_moment_μB_per_formula_unit": 4.53}, "list_of_orders": [{"order": "spins opposed in none of the Mn–Mn pairs at 4.01 Å and all at 4.92 Å", "energy_meV_per_magnetic_atom": -0.1}, {"order": "parallel spins", "energy_meV_per_magnetic_atom": 0}, {"order": "spins opposed in half of the Mn–Mn pairs at 4.01 Å and half at 4.92 Å", "energy_meV_per_magnetic_atom": 9.1}, {"order": "spins opposed in none of the Mn–Mn pairs at 4.01 Å and half at 4.92 Å", "energy_meV_per_magnetic_atom": 11.6}, {"order": "spins opposed in all of the Mn–Mn pairs at 4.01 Å and half at 4.92 Å", "energy_meV_per_magnetic_atom": 53}]}, "ground_state": {"method": "r²SCAN", "program": "dft", "energy_above_hull_meV_per_atom": 0}, "notes_on_the_results": {"notes": ["By their coarse meshes of k-points, the list's energies can be several meV off.", "The polarisation is averaged over about 0.1 eV, and is negative since it favours the minority spin.", "The magnetic order is undecided, since the lowest states are too close to rank with confidence. One of them has opposed spins and no net moment, and the values are for another.", "This is the lowest state found from six collinear starts. The list's distances and energies, per Mn, are from rougher runs with fewer k-points, on the structure relaxed from parallel spins. With the two compared states relaxed and with the full k-points, the best other state lies 0.9 meV per Mn higher. The list leaves out further states, from +21 up."]}}